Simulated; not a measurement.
{"fragment": "Ru(cyclo[CCHCHCHCHCH])(chd)", "formula": "RuC12H13", "abbreviations": {"chd": "1,3-cyclohexadiene, C6H8"}, "face": "Ru(0001)", "about": "Part of a network of reactions for the thermal atomic layer deposition of Ru on itself. The slab was cut from the crystal at rev-vdW-DF2's lattice (a = 2.711, c = 4.276 Å), and is 6.4 Å thick, with its lowest 50% of atoms held. In rev-vdW-DF2's tests of this slab with Cl, CO and an adatom, a finer k-mesh than the energies' moved an energy of adsorption by up to 0.01 eV (0.5%), a wider cell (where the site was the same) by 0.01 eV (0.6%), and more held layers by 0.07 eV (3.3%), where the percentages are of those energies' mean size.", "method": "Plane-wave PAW DFT. rev-vdW-DF2 made the structures and vibrations, from starts that learned potentials proposed, and r²SCAN+rVV10, optB88-vdW and RPBE are single points on those structures. optB88-vdW is close kin to rev-vdW-DF2, so their agreement shows little, and RPBE has no dispersion, so it binds large fragments too weakly. A star marks what is adsorbed. Each fragment is alone in its cell on a clean face, where a film that grows is crowded and rough. Energies are electronic, with no zero-point energy unless they say so. The slab is Ru100, with its lowest 50 atoms held, in a cell of 1.59 nm² by 25 Å, with a dipole correction. Its k-mesh is 2×2 shifted for structures and 3×3 shifted for energies, which are extrapolated from a Gaussian smearing of 0.2 eV. Each energy had a search for lower electronic states. rev-vdW-DF2's also tested for a magnet, and the other methods have spin only where it found one. Free molecules and solids were relaxed in rev-vdW-DF2 too, in cells and meshes of their own, and each method has one cutoff for them and the slab. Atoms count as bonded within 1.22 times the sum of their covalent radii plus 0.1 Å, and hollows of different stacking aren't told apart. Wavenumbers are with the slab held still, so by the reduced mass the stretch of a bond to one of its atoms is too low, by up to about half where that atom is much the lighter.", "search": "The learned potential PET-MAD relaxed 112 starts, which were made by docking it at random sites. It then tried 96 changes to the lowest. Another learned potential relaxed 144 more starts. DFT relaxed 4 of the proposed structures.", "known_errors": ["Against 9 binding energies of H, O and small molecules on Ru, Rh and Ir, derived from measurements, the mean absolute error was 0.33 eV (29% of the mean size) in rev-vdW-DF2, 0.49 (43%) in r²SCAN+rVV10, 0.33 (29%) in optB88-vdW and 0.29 (25%) in RPBE. In rev-vdW-DF2, all of them were too strong. RPBE's error is mostly that of NH₃ and two alkanes, which it binds too weakly or not at all. In rev-vdW-DF2, 7 differences between them of over 0.2 eV (0.61 on average) were 25% off, and 100% had the right sign. So rev-vdW-DF2 missed our pass mark (0.2 eV and 25%, with differences under 50% off and 85% right in sign). Trends between faces are barely tested. No measured case had a halogen, a precursor or a large ligand, or was on Mo or a compound.", "In all 26 whole reactions that were checked against tabulated enthalpies (of metal halides, carbonyls and RuO₄), all four methods put the way from the gaseous precursor to the film too far uphill, by a mean 1.6 to 1.9 eV a molecule (47% to 57% of the mean size). Their spread doesn't show this error, and how it's shared among the steps is unknown.", "A random 75 early fragments were searched again, about three times as hard and from another seed. In rev-vdW-DF2 that found a state over 0.1 eV lower (3% of a mean formation energy) in 6 of them, by at most 0.8 eV. The larger ones among them had had about 50 to 65 starts on PET-MAD, where later ones have 112."], "first_starts_that_became_something_else_on_PET-MAD": {"Ru(cyclo[CCCHCHCHCH])(chd)* + H*": 4, "Ru(cyclo[CCHCH2CH2CHCH])(cyclo[CCHCHCHCHCH])* + H*": 2, "RuH(cyclo[CCHCH2CH2CHCH])(cyclo[CCHCHCHCHCH])*": 1, "Ru(cyclo[CCHCHCHCHCH])(CHCHCH2CH2CHCH)*": 1, "others": 3}, "formation_energy_eV": {"reaction": "Ru(solid) + 12 CH4(g) → Ru(cyclo[CCHCHCHCHCH])(chd)* + 17.5 H2(g)", "rev-vdW-DF2": 10.14, "r²SCAN+rVV10": 11.42, "optB88-vdW": 10.21, "RPBE": 14.26, "range": "4.12 eV, 36% of their mean size (1.28 eV without RPBE)", "signs": "agree"}, "in_rev-vdW-DF2": {"bonded": "Ru to 3 Ru; C to 1 Ru (×6)", "bonds_to_the_slab_Å": {"Ru1–Ru(s)": [2.5, 2.69, 2.69], "C16–Ru(s)": [2.15], "C17–Ru(s)": [2.23], "C19–Ru(s)": [2.29], "C21–Ru(s)": [2.26], "C23–Ru(s)": [2.29], "C25–Ru(s)": [2.23]}, "own_bonds_Å": {"Ru1–C2": 2.17, "Ru1–C4": 2.18, "C2–C4": 1.43, "Ru1–C6": 2.22, "C4–C6": 1.43, "C6–C8": 1.51, "C8–C11": 1.54, "Ru1–C14": 2.2, "C2–C14": 1.43, "C11–C14": 1.51, "Ru1–C16": 2.12, "C16–C17": 1.47, "C17–C19": 1.43, "C19–C21": 1.46, "C21–C23": 1.46, "C16–C25": 1.47, "C23–C25": 1.43}, "bader_charge_e": -0.3, "bader_charges_e": {"Ru1": 0.44, "C2": -0.1, "C4": -0.1, "C6": -0.11, "C8": 0.04, "C11": 0.04, "C14": -0.1, "C16": -0.23, "C17": -0.12, "C19": -0.11, "C21": -0.11, "C23": -0.11, "C25": -0.12}, "work_function_eV": {"clean": 5.29, "with_it": 4.29}, "d_band_centre_of_the_bonded_atoms_when_clean_eV": -1.46, "largest_move_of_a_slab_atom_Å": 0.08, "wavenumbers_cm-1": "35 51 56 90 99 111 151 155 173 195 262 286 312 324 352 365 419 465 467 513 534 554 563 573 618 730 764 782 785 797 813 831 842 867 869 878 889 905 922 946 957 966 990 992 1058 1090 1099 1106 1125 1156 1180 1214 1238 1280 1297 1314 1330 1337 1359 1381 1397 1399 1409 1431 1437 2875 2894 2906 2925 3009 3009 3012 3039 3043 3053 3058 3075 3088", "poses_and_their_eV_above_it_on_the_structures_mesh": [["Ru to 3 Ru; C to 1 Ru (×6)", 0.0], ["Ru to 3 Ru; C to 1 Ru (×6)", 0.02], ["Ru to 3 Ru; C to 2 Ru; C to 1 Ru (×5)", 0.12], ["Ru to 3 Ru; C to 2 Ru; C to 1 Ru (×4)", 0.13]], "structure_Å": "Ru1 0.00 0.00 2.10; C2 -0.29 -0.61 4.16; H3 0.29 -1.46 4.54; C4 0.26 0.70 4.14; H5 1.28 0.89 4.50; C6 -0.50 1.69 3.45; H7 -0.02 2.65 3.25; C8 -2.01 1.71 3.58; H9 -2.27 2.28 4.49; H10 -2.44 2.28 2.73; C11 -2.61 0.29 3.63; H12 -3.36 0.16 2.83; H13 -3.14 0.12 4.58; C14 -1.53 -0.77 3.48; H15 -1.89 -1.79 3.30; C16 1.83 -1.06 1.97; C17 3.12 -0.38 2.15; H18 3.11 0.67 2.45; C19 4.36 -1.09 2.22; H20 5.25 -0.55 2.57; C21 4.42 -2.55 2.18; H22 5.26 -3.02 2.71; C23 3.14 -3.23 2.22; H24 3.12 -4.27 2.56; C25 1.90 -2.52 2.15; H26 0.99 -3.05 2.46; Ru(s) -1.61 -0.66 0.05; Ru(s) 1.14 -0.66 -0.02; Ru(s) -0.23 1.73 0.06; Ru(s) 3.85 -0.58 0.05; Ru(s) 5.16 -2.97 0.08; Ru(s) 2.43 -3.04 0.05"}, "notes_on_the_results": {"doubts": ["It has a ring that lies on the slab, and holds its Ru by only one carbon, so it's well on the way to splitting."]}, "run_times": ["a search for a fragment's poses with the learned potential PET-MAD (126 atoms): 1,746 s on 16 vCPUs (AMD EPYC).", "relaxations with a learned potential, and not DFT (126 atoms): 33 s on one shared H100.", "rev-vdW-DF2 relaxation of a slab, 5 runs (100 to 126 atoms): 82 to 1,252 s each on 16 vCPUs (AMD EPYC).", "rev-vdW-DF2 single point on a slab, with a search for lower electronic states, 3 runs (100 to 126 atoms): 47 to 1,076 s each on 16 vCPUs (AMD EPYC).", "r²SCAN+rVV10 single point on a slab, with a search for lower electronic states, 2 runs (100 to 126 atoms): 266 to 432 s each on 16 vCPUs (AMD EPYC).", "optB88-vdW single point on a slab, with a search for lower electronic states, 2 runs (100 to 126 atoms): 78 to 164 s each on 16 vCPUs (AMD EPYC).", "RPBE single point on a slab, with a search for lower electronic states, 2 runs (100 to 126 atoms): 54 to 125 s each on 16 vCPUs (AMD EPYC).", "rev-vdW-DF2 force constants of an adsorbate by finite differences in the DFT code, 5 runs (126 atoms): 1,110 to 1,541 s each on 16 vCPUs (AMD EPYC)."]}